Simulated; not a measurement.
{"formula": "CaY2ZrO6", "space_group": "R3", "property": "point defect", "of": {"defect": "Ca on Y's site", "site": ["Y", "3a", 0, 0, 0.7207]}, "method": {"name": "r²SCAN supercell at one k-point, searched from several starting structures in PBEsol, relaxed in VASP, given its energies by single points in our DFT code, corrected for its size, and set against HSE06's band edges", "program": "VASP 6.6.1 for the supercells' structures, with our DFT code for their energies, our DFT code for the band edges and the permittivity, and pydefect 0.10.1 for the correction", "known_error": "This sort of defect wasn't checked systematically, but donors' levels deeper than 0.1 eV were 0.4 eV from measured ones on average, and anion vacancies' 0.6 eV, and localised holes were up to 0.8 eV too deep; formation energies were 0.5 eV off for Schottky and Frenkel pairs, nearly all in halides, and a like calculation of neutral oxygen vacancies was 0.8 eV off. All those tests but the oxygen vacancies' had VASP's energies for the supercells, and not our DFT code's. The cells weren't relaxed again in our DFT code, which would usually change the energies only slightly. A capture's relaxation and emission peak are more sensitive to that."}, "notes": ["The remaining notes are on the crystal's structure and ground state.", "The gap in r²SCAN is typically 20 to 30% too narrow, by our tests."], "caution": "Some of these results are doubtful; see the notes after them.", "structure": {"cell": {"a": 5.707, "c": 14.949}, "sites": [["Ca", "3a", 0, 0, 0], ["Y", "3a", 0, 0, 0.2188], ["Y", "3a", 0, 0, 0.7207], ["Zr", "3a", 0, 0, 0.5086], ["O", "9b", 0.01, 0.3697, 0.7807], ["O", "9b", 0.0586, 0.6748, 0.2741]], "relaxed_in": "r²SCAN", "starting_structure": "a calculated one from the Alexandria database"}, "values": {"host_band_gap_eV": 6.23, "stable_charges": null, "transition_levels": [{"charges": "+1/0", "above_valence_band_eV": null, "below_conduction_band_eV": null}, {"charges": "0/-1", "above_valence_band_eV": 1.15, "below_conduction_band_eV": 5.08, "kind": "hole localised at the defect"}], "formation_energy_with_fermi_level_at_valence_band_top_eV": {"+1": null, "0": 1.36, "-1": 2.51}, "formation_energy_with_fermi_level_in_mid_gap_eV": -0.6, "growth_for_these_energies": {"favours_the_defect": "most", "chemical_potentials_from_elements_at_0_K_eV": {"Ca": -5.38, "Y": -8.03}, "in_equilibrium_with": ["the phases into which the crystal would decompose, in its place", "O₂ gas at 1000 K and 1 bar", "solid Y₂O₃ from the Materials Project", "solid CaZrO₃ from the Materials Project", "solid Ca₂ZrO₄ (structure by analogy)"]}, "opposite_growth": {"chemical_potentials_from_elements_at_0_K_eV": {"Ca": -0.9, "Y": -1.23}, "in_equilibrium_with": ["the phases into which the crystal would decompose, in its place", "solid Y₂O₃ from the Materials Project", "solid CaZrO₃ from the Materials Project", "solid ZrO (structure by analogy)", "solid Y₄Zr₃O₁₂ from the Materials Project"], "adds_to_formation_energy_eV": 2.31}, "unpaired_electrons": {"+1": 0, "0": 1, "-1": 0}, "capture_of_a_carrier": {"charge_before": 0, "captures": "electron", "zero_phonon_line_eV": 5.08, "relaxation_energy_eV": 1.04, "mean_phonon_energy_meV": 52, "huang_rhys_factor": 19.9, "classical_barrier_to_nonradiative_capture_eV": 3.9, "emission_peak_if_radiative_eV": 4.03, "emission_width_at_300_K_eV": 0.63}}, "ground_state": {"method": "r²SCAN", "program": "our DFT code", "energy_above_hull_meV_per_atom": 43, "magnetic_order": "none"}, "notes_on_the_results": {"notes": ["Charges from +3 to −1 were calculated, in a supercell of 60 atoms whose images lie 10.0 Å apart. There, at one mean-value k-point, away from Γ, VASP relaxed 16 defect structures with PBEsol, and then, with r²SCAN, the best at each charge that the defect held. A relaxation stops, often at its first step in the second functional, once it is predicted to gain under 4 meV more in the first or 8 meV in the second, and that gain is counted. One that runs out of steps may have up to 50 meV left. The size correction (after Kumagai and Oba) uses a static permittivity of 14.8 to 15.3 by axis. Of two sites it is on the one that is lowest at a charge of −1, by 0.17 eV in PBEsol. Its other charges were started only there, and on another site its levels may differ.", "Aligned by the mean electrostatic potential, HSE06's valence-band top lies 0.75 eV below r²SCAN's, and its conduction-band bottom 0.30 eV above r²SCAN's, whose gap is 5.17 eV with the supercell's settings. Unless it is said below, a deep level stays put while those edges move, so its depth changes by that edge's shift.", "The formation energies and levels are from single points in our DFT code with r²SCAN, at the same k-point, on the structures that VASP relaxed: the perfect cell's and the defect's at charges of +2, +1, 0 and −1, and also as the trapped hole distorts it. The elements' energies are our DFT code's too, as the chemical potentials are. The structures, the spins, the orbitals that decide which states count and the relaxation that follows a capture are VASP's. So are r²SCAN's own gap and band edges above, and the energy by which the perfect crystal traps a carrier, which therefore compares only roughly with the energies here.", "At the level (0/−1) the hole is localised on a single O (one with 2 Ca, 1 Y and 1 Zr neighbours). Its energy is taken from the orbital that it empties, in the distorted cell with that orbital filled, since r²SCAN would spread it out, and moves with the valence-band top from r²SCAN to HSE06.", "At a charge of −1, it has 6 O at 2.34 to 2.42 Å, where Y had 6 O at 2.27 to 2.32 Å. At a charge of +2, with one unpaired electron and 80% of the atoms' spin on two O, it has 6 O at 2.27 to 2.47 Å, where Y had 6 O at 2.27 to 2.32 Å, and one O atom has moved 1.3 Å off its site, and two O have formed a bond of 1.49 Å. At a charge of 0 the defect has the localised hole. 66% of its orbital is on one O, with 16% on another O nearby. The first O's bond to Zr, of 2.12 Å, lengthens by 0.12 Å, its bond to Y, of 2.17 Å, lengthens by 0.11 Å, and its 2 bonds to Ca, of 2.26 to 2.41 Å, lengthen by between 0.03 and 0.09 Å.", "These energies put the crystal 43 meV per atom above its competing phases of other formulas, so it is taken as level with them, which narrows the chemical potentials' range or fixes them.", "At a charge of 0 the defect can capture an electron from the conduction-band bottom, which frees 5.08 eV. The atoms then move, by 2.1 amu^½ Å in mass-weighted distance, and give 1.04 eV to phonons, so the emission peaks at 4.03 eV. Of that relaxation, 0.38 eV is the correction for the cell's size, mostly for the ions' polarisation beyond it. The motion and its forces are only those within the cell. By the forces that set off that motion, the phonons' mean energy is 52 meV, and so the Huang–Rhys factor is 20. That makes the band 0.55 eV wide at half its height in the cold, and 0.63 eV at 300 K. The two states' parabolas cross 3.9 eV up, which is the classical barrier to capture without light. Any error in HSE06's gap passes into these energies. Stiff modes rule the phonons' mean energy, so the Huang–Rhys factor is a lower bound. The electron is taken from its band's edge, though by this method it first traps itself in this crystal, by 0.60 eV, which would lower the zero-phonon line by as much. In our tests in GaN, this method's emission peaks were 0.15 to 0.9 eV too low.", "At a charge of +2, but for the move of the valence-band top to HSE06's, holes are bound hardly more deeply than in the perfect crystal, if at all, and may lie on the host. So that charge isn't counted. The closed shell at a charge of +1 came out unstable beside a stable open one, from whose structure it wasn't started. So a lower form or spin of it may have been missed, and its energy and levels aren't settled. By this method a hole also traps itself in the perfect crystal, by 0.76 eV, so no more than the rest of its depth binds it to the defect. Whether a charge more positive than +1 is stable isn't known, since that turns on an energy that this method can't give.", "These numbers aren't settled, and are only for information. The charges that came out stable are +2, 0 and −1. With the Fermi level at the valence-band top, the formation energy came out at 0.84 eV at a charge of +2 and 1.49 eV at +1. Counted from the valence-band top, the runs put the level (+2/0) at 0.26 eV.", "O₂ is taken as no richer than at 1000 K and 1 bar, and all else is at 0 K. With the Fermi level less than 3.72 eV below the conduction-band bottom its energy is below zero, so it would form until it had pushed the Fermi level back.", "Its structure at a charge of +1 isn't described here, and may differ by bonds that are broken or made. Only the nearest neighbours are listed, so longer bonds may be left out. HSE06 often makes so wide a gap too narrow, by a few tenths of an eV or, in the widest, by over 2 eV, so levels may lie further from one edge or both than is given, and one just inside the true gap may be missed. The edges' error also passes into the formation energies of charged states, and of those with a shallow or localised carrier."]}, "run_times": {"this_property": ["Our DFT code, r²SCAN single point (10 atoms, 4×4×4 k-mesh): 6 s on 4 vCPUs (AMD EPYC).", "Our DFT code, HSE06 single point with band energies (10 atoms, 50 k-points, bands at 6 k-points): 74 s on 16 vCPUs (AMD EPYC).", "Our DFT code, r²SCAN single point with band energies (10 atoms, 5×5×5 k-mesh, bands at 4 k-points): 5 s on 4 vCPUs (AMD EPYC).", "Our DFT code, r²SCAN DFPT Γ-point phonons, permittivity and Born charges with their ground state (10 atoms, 4×4×4 k-mesh, further k-points of its own for the field's response): 19 s on 16 vCPUs (AMD EPYC).", "pydefect, finite-size charge corrections, 24 runs: 2 to 4 s each on 4 vCPUs (AMD EPYC), summing to 61 s.", "Our DFT code, r²SCAN single point, 6 runs (60 atoms, 1 k-point): from 22 s to 88 s (spin-polarised) on 4 vCPUs (Intel Xeon), summing to 5.5 min.", "Our DFT code, r²SCAN single point with band energies (10 atoms, 5×5×5 k-mesh, bands at 16 k-points): 35 s on 4 vCPUs (Intel Xeon).", "Its runs, timed or not, include those on the perfect crystal, and any on an element, but not those behind its hull of competing phases."]}}